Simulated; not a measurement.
{"subject": "Diffusion of Ni in place of Ru, with one Ru vacancy, along the coincidence interface of RuAl(110) with Ti-terminated TiN(111)", "series": ["Vacancies, alone or with a guest, diffusing along the coincidence interface of RuAl(110) with Ti-terminated TiN(111), in which the moving element changes", "Diffusion of Ni in place of Ru, with one Ru vacancy, along interfaces of RuAl (CsCl type), in which the liner or cap changes"], "method": "Plane-wave PAW r²SCAN, at a cutoff of 510 eV, with no spin–orbit coupling, zero-point energy, tunnelling or entropy. The periodic cell has 303 sites and one defect, 8.9 Å from its images. Its size is fixed, as are the atoms at its second interface, 12.9 Å away through the RuAl and 9.5 Å on the other side. The perfect crystal's cell has 128 sites, and meshes that are about as dense. A learned potential proposed the defect's forms and the hops between them, some of several atoms at once, from 4.5 Å into the RuAl, where heights are negative, to 1.0 Å beyond the interface. The guest wasn't tried on the sites of the TiN or inside that, where it may lie lower. An optimiser of ours then relaxed on r²SCAN's forces the forms that might be lowest, and the forms and saddles of the lowest routes, aiming at 0.03 eV/Å, on 3 k-points and with a Gaussian smearing of 0.25 eV. It passed by those of the host's hops that the potential, corrected by the case's DFT results, put about 0.3 eV or more under their route's top. Hops in which atoms pass from site to site in a ring round the cell, or that take an antisite about half its width from the rest of the defect, were left out. Each relaxed hop was traced from end to end, in steps that move no atom by more than about 1 Å, so a short one may have no points but its ends and its top. No frequencies were calculated. Each energy is a single point on 17 k-points, with a search for lower electronic states, extrapolated from a smearing of 0.15 eV. There the program solves a few k-points and interpolates to the rest, and the search's trials take a coarser mesh. The other methods are such single points on r²SCAN's deciding structures, on 17 k-points, scaled to their own volume of RuAl: PBEsol (480 eV, lengths × 0.9975) and RPBE (480 eV, lengths × 1.0131). Lengths, charges and moments are r²SCAN's. A route is a chain of hops that carries Ni on without end, at least partly along the named direction, and its migration barrier is its highest point over that defect's lowest form. A guest and its vacancy or extra atom travel together, within about half the cell's width, so routes on which they part are left out. Of the host's atoms only Ru was sent from site to site, so forms and routes with antisites weren't sought, though any that turned up count. They could raise or lower the barrier. Each migration barrier counts from the lowest state in its own cell, so where the interface binds the mover it can have a higher one than the crystal and still carry more.", "known_errors": "In random cases without a gap, a second search, twice as hard and on another potential, changed the easiest direction's value by 0.03 eV on average (2% of the mean value), and by over 0.1 eV in 4 of 32, and the other direction's by 0.02 eV on average (1% of the mean value), and by over 0.1 eV in 3 of 32. In tests, mostly of metals' grain boundaries, a new search in a cell of about twice the area changed the easiest direction's value by 0.15 eV on average (8% of the mean value), and by over 0.1 eV in 7 of 12, and the other direction's by 0.13 eV on average (6% of the mean value), and by over 0.1 eV in 3 of 11. One ordered boundary or interface at 0 K isn't a real one, which is more disordered and has many routes. ", "lab_check": "This sort missed its lab check, of activation energies along wires' interfaces. Differences between liners or caps were off by 0.39 eV, or 128% of their measured size. Real liners and caps are often amorphous, and ours are crystals.", "clean_interface": {"method": "r²SCAN", "surface_cells_of_wire_and_partner": [13, 21], "angle_between_their_shortest_lattice_vectors_deg": 11.3, "wire_strain_percent": 0, "partner_principal_strains_percent": [1.7, -1.2], "wire_thickness_A": 12.9, "partner_thickness_A": 9.5, "wire_atoms_in_a_full_layer": 26, "wire_atoms_added_at_the_interface": 0, "wires_outer_layers": [{"atoms": 26, "spacing_from_the_partners_first_layer_A": 2.29}], "pairs_across_the_interface": {"Al-N": {"shortest_A": 3.57}, "Al-Ti": {"shortest_A": 2.63, "within_3.37_A": {"pairs_per_nm2": 20.8, "mean_A": 2.97}}, "Ru-N": {"shortest_A": 3.34}, "Ru-Ti": {"shortest_A": 2.37, "within_3.67_A": {"pairs_per_nm2": 28.1, "mean_A": 2.94}}}, "work_of_separation_J_m2": 4.7, "work_of_parting_one_layer_within_the_wire_J_m2": 4.18, "found_by": "learned potentials' searches over translations and the number of the wire's formula units, with the lowest forms relaxed in r²SCAN. The orientation and termination were chosen, and the interface was kept sharp."}, "in_the_perfect_crystal": [{"defect": "Ni in place of Ru, with one Ru vacancy", "searched": {"PET-MAD": {"starts": 20, "forms": 5, "paths": 7}, "r²SCAN": {"forms": 5, "paths": 4, "further_tops_looked_at": 1}}, "forms": [{"form": "A", "Ni": {"neighbours_A": {"Al": [2.59, 2.59, 2.59, 2.59, 2.59, 2.59, 2.59, 2.59], "Ru": [2.94, 2.95, 2.95, 2.95, 2.95, 2.96]}, "next_atom_beyond_those_A": 4.21, "Voronoi_volume_A3": 13.2, "from_the_nearest_Ru_site_A": 0.0, "Bader_charge_e": -1.06, "moment_muB": -0.0}, "emptiest_Ru_site_before_it_was_emptied": {"neighbours_A": {"Al": [2.58, 2.58, 2.58, 2.58, 2.58, 2.58, 2.58, 2.58], "Ru": [2.98, 2.98, 2.98, 2.98, 2.98, 2.98]}, "next_atom_beyond_those_A": 4.22, "Voronoi_volume_A3": 13.3}, "nearest_atom_to_that_site_now_A": 2.6, "Ni_to_that_A": 6.67, "over_the_lowest_form_eV": {"r²SCAN": 0.0}}, {"form": "B", "Ni": {"neighbours_A": {"Al": [2.57, 2.57, 2.57, 2.57, 2.62, 2.62, 2.62, 2.62], "Ru": [2.92, 2.92, 2.92, 2.92, 2.92]}, "next_atom_beyond_those_A": 4.18, "Voronoi_volume_A3": 13.5, "from_the_nearest_Ru_site_A": 0.06, "Bader_charge_e": -1.13, "moment_muB": -0.0}, "emptiest_Ru_site_before_it_was_emptied": {"neighbours_A": {"Al": [2.58, 2.58, 2.58, 2.58, 2.58, 2.58, 2.58, 2.58], "Ru": [2.98, 2.98, 2.98, 2.98, 2.98, 2.98]}, "next_atom_beyond_those_A": 4.22, "Voronoi_volume_A3": 13.3}, "nearest_atom_to_that_site_now_A": 2.59, "Ni_to_that_A": 3.04, "over_the_lowest_form_eV": {"r²SCAN": 0.0}}, {"form": "C", "Ni": {"neighbours_A": {"Al": [2.58, 2.58, 2.58, 2.58, 2.58, 2.59, 2.59, 2.59], "Ru": [2.95, 2.95, 2.95, 2.95, 2.95, 2.95]}, "next_atom_beyond_those_A": 4.21, "Voronoi_volume_A3": 13.2, "from_the_nearest_Ru_site_A": 0.01, "Bader_charge_e": -1.08, "moment_muB": -0.0}, "emptiest_Ru_site_before_it_was_emptied": {"neighbours_A": {"Al": [2.58, 2.58, 2.58, 2.58, 2.58, 2.58, 2.58, 2.58], "Ru": [2.98, 2.98, 2.98, 2.98, 2.98, 2.98]}, "next_atom_beyond_those_A": 4.22, "Voronoi_volume_A3": 13.3}, "nearest_atom_to_that_site_now_A": 2.6, "Ni_to_that_A": 5.17, "over_the_lowest_form_eV": {"r²SCAN": 0.01}}, {"form": "D", "Ni": {"neighbours_A": {"Al": [2.59, 2.59, 2.59, 2.59, 2.59, 2.59, 2.59, 2.59], "Ru": [2.94, 2.95, 2.95, 2.95, 2.95, 2.95]}, "next_atom_beyond_those_A": 4.21, "Voronoi_volume_A3": 13.2, "from_the_nearest_Ru_site_A": 0.0, "Bader_charge_e": -1.0, "moment_muB": 0.0}, "emptiest_Ru_site_before_it_was_emptied": {"neighbours_A": {"Al": [2.58, 2.58, 2.58, 2.58, 2.58, 2.58, 2.58, 2.58], "Ru": [2.98, 2.98, 2.98, 2.98, 2.98, 2.98]}, "next_atom_beyond_those_A": 4.22, "Voronoi_volume_A3": 13.3}, "nearest_atom_to_that_site_now_A": 2.59, "Ni_to_that_A": 5.97, "over_the_lowest_form_eV": {"r²SCAN": 0.03}}], "main_hops": [{"hop": 1, "between_forms": ["B", "B"], "atoms_that_move_A": [["Ni", 3.09]], "Ni_at_the_top": {"neighbours_A": {"Al": [2.33, 2.33, 2.33, 2.34]}, "next_atom_beyond_those_A": 3.28, "Voronoi_volume_A3": 17.4, "Bader_charge_e": -1.1, "moment_muB": -0.0}, "top_over_its_two_ends_eV": {"r²SCAN": [1.97, 1.97]}, "top_over_the_lowest_form_eV": {"r²SCAN": 1.98}}, {"hop": 2, "between_forms": ["one that isn't listed", "A"], "atoms_that_move_A": [["Ru", 2.97]], "Ru_at_the_top": {"neighbours_A": {"Al": [2.38, 2.38, 2.38, 2.39]}, "next_atom_beyond_those_A": 3.28, "Voronoi_volume_A3": 17.7, "Bader_charge_e": -1.57, "moment_muB": 0.0}, "top_over_the_lowest_form_eV": {"r²SCAN": 2.1}}, {"hop": 3, "between_forms": ["A", "D"], "atoms_that_move_A": [["Ru", 2.96]], "Ru_at_the_top": {"neighbours_A": {"Al": [2.38, 2.38, 2.38, 2.38]}, "next_atom_beyond_those_A": 3.28, "Voronoi_volume_A3": 17.7, "Bader_charge_e": -1.57, "moment_muB": 0.04}, "top_over_its_two_ends_eV": {"r²SCAN": [2.16, 2.12]}, "top_over_the_lowest_form_eV": {"r²SCAN": 2.16}}], "lowest_route_in_any_direction": {"hops_in_a_repeat": 11, "repeat_A": 2.98, "highest_hop": 3, "migration_barrier_eV": {"r²SCAN": 2.16, "PBEsol": 2.25, "RPBE": 2.01}}}], "at_the_interface": [{"defect": "Ni in place of Ru, with one Ru vacancy", "searched": {"PET-MAD": {"starts": 292, "forms": 263, "paths": 863}, "r²SCAN": {"forms": 26, "paths": 15, "further_tops_looked_at": 4}}, "forms": [{"form": "A", "Ni": {"height_A": -3.45, "neighbours_A": {"Al": [2.39, 2.46, 2.53, 2.56, 2.56, 2.59, 2.62, 2.65], "Ru": [2.83, 2.86, 2.88, 3.06, 3.08]}, "next_atom_beyond_those_A": 4.08, "Voronoi_volume_A3": 12.8, "from_the_nearest_Ru_site_A": 0.05, "Bader_charge_e": -1.49, "moment_muB": -0.0}, "emptiest_Ru_site_before_it_was_emptied": {"height_A": -3.42, "neighbours_A": {"Al": [2.44, 2.48, 2.54, 2.57, 2.58, 2.59, 2.6, 2.6], "Ru": [2.89, 2.94, 2.97, 2.98, 3.09, 3.16]}, "next_atom_beyond_those_A": 4.13, "Voronoi_volume_A3": 12.9}, "nearest_atom_to_that_site_now_A": 2.29, "Ni_to_that_A": 3.03, "over_the_lowest_form_eV": {"r²SCAN": 0.0}}, {"form": "B", "Ni": {"height_A": -3.49, "neighbours_A": {"Al": [2.41, 2.5, 2.52, 2.55, 2.55, 2.59, 2.61, 2.61], "Ru": [2.85, 2.85, 2.88, 2.9, 3.13]}, "next_atom_beyond_those_A": 4.07, "Voronoi_volume_A3": 12.7, "from_the_nearest_Ru_site_A": 0.11, "moment_muB": 0.0}, "emptiest_Ru_site_before_it_was_emptied": {"height_A": -1.14, "neighbours_A": {"Ti": [2.37], "Al": [2.5, 2.54, 2.6, 2.6, 2.67, 2.73], "Ru": [2.85, 2.99, 3.03]}, "next_atom_beyond_those_A": 3.13, "Voronoi_volume_A3": 14.3}, "nearest_atom_to_that_site_now_A": 2.25, "Ni_to_that_A": 3.22, "over_the_lowest_form_eV": {"r²SCAN": 0.01}}, {"form": "C", "Ni": {"height_A": -3.44, "neighbours_A": {"Al": [2.41, 2.45, 2.52, 2.55, 2.55, 2.59, 2.63, 2.65], "Ru": [2.81, 2.88, 2.91, 3.03, 3.1]}, "next_atom_beyond_those_A": 4.08, "Voronoi_volume_A3": 12.8, "from_the_nearest_Ru_site_A": 0.05, "moment_muB": 0.0}, "emptiest_Ru_site_before_it_was_emptied": {"height_A": -3.43, "neighbours_A": {"Al": [2.43, 2.49, 2.55, 2.58, 2.58, 2.59, 2.59, 2.6], "Ru": [2.91, 2.94, 2.95, 2.98, 3.13, 3.13]}, "next_atom_beyond_those_A": 4.13, "Voronoi_volume_A3": 12.9}, "nearest_atom_to_that_site_now_A": 2.26, "Ni_to_that_A": 3.02, "over_the_lowest_form_eV": {"r²SCAN": 0.03}}, {"form": "D", "Ni": {"height_A": -3.25, "neighbours_A": {"Al": [2.52, 2.54, 2.56, 2.58, 2.58, 2.59, 2.63, 2.64], "Ru": [2.86, 2.92, 2.94, 2.97, 3.12]}, "next_atom_beyond_those_A": 4.16, "Voronoi_volume_A3": 13.4, "from_the_nearest_Ru_site_A": 0.04, "Bader_charge_e": -1.29, "moment_muB": 0.0}, "emptiest_Ru_site_before_it_was_emptied": {"height_A": -3.33, "neighbours_A": {"Al": [2.47, 2.52, 2.57, 2.57, 2.58, 2.6, 2.6, 2.61], "Ru": [2.92, 2.95, 2.98, 2.99, 3.1, 3.17]}, "next_atom_beyond_those_A": 4.15, "Voronoi_volume_A3": 13.2}, "nearest_atom_to_that_site_now_A": 2.36, "Ni_to_that_A": 3.02, "over_the_lowest_form_eV": {"r²SCAN": 0.33}}, {"form": "E", "Ni": {"height_A": -1.06, "neighbours_A": {"Al": [2.47, 2.54, 2.64, 2.65, 2.65, 2.66], "Ti": [2.71, 2.75, 3.0], "Ru": [2.77, 2.98, 3.04]}, "next_atom_beyond_those_A": 3.39, "Voronoi_volume_A3": 14.2, "from_the_nearest_Ru_site_A": 0.12, "Bader_charge_e": -1.38, "moment_muB": 0.0}, "emptiest_Ru_site_before_it_was_emptied": {"height_A": -3.25, "neighbours_A": {"Al": [2.52, 2.54, 2.56, 2.58, 2.58, 2.59, 2.61, 2.61], "Ru": [2.94, 2.98, 2.99, 3.03, 3.03, 3.16]}, "next_atom_beyond_those_A": 4.19, "Voronoi_volume_A3": 13.3}, "nearest_atom_to_that_site_now_A": 2.47, "Ni_to_that_A": 3.05, "over_the_lowest_form_eV": {"r²SCAN": 0.68}}, {"form": "F", "Ni": {"height_A": -3.31, "neighbours_A": {"Al": [2.55, 2.55, 2.55, 2.56, 2.59, 2.59, 2.6, 2.61], "Ru": [2.85, 2.91, 2.91, 2.94, 3.14]}, "next_atom_beyond_those_A": 4.13, "Voronoi_volume_A3": 13.3, "from_the_nearest_Ru_site_A": 0.06, "Bader_charge_e": -1.29, "moment_muB": 0.0}, "emptiest_Ru_site_before_it_was_emptied": {"height_A": -0.98, "neighbours_A": {"Al": [2.54, 2.56, 2.61, 2.67, 2.69, 2.69], "Ti": [2.62, 2.65, 3.02], "Ru": [2.94, 3.03, 3.04, 3.16]}, "next_atom_beyond_those_A": 3.37, "Voronoi_volume_A3": 14.2}, "nearest_atom_to_that_site_now_A": 2.44, "Ni_to_that_A": 3.09, "over_the_lowest_form_eV": {"r²SCAN": 0.83}}, {"form": "G", "Ni": {"height_A": -3.24, "neighbours_A": {"Al": [2.53, 2.54, 2.56, 2.58, 2.59, 2.61, 2.63, 2.63], "Ru": [2.89, 2.92, 2.95, 2.98, 2.99, 3.17]}, "next_atom_beyond_those_A": 4.16, "Voronoi_volume_A3": 13.2, "from_the_nearest_Ru_site_A": 0.04, "Bader_charge_e": -1.12, "moment_muB": 0.0}, "emptiest_Ru_site_before_it_was_emptied": {"height_A": -1.0, "neighbours_A": {"Al": [2.53, 2.58, 2.66, 2.67, 2.7, 2.74], "Ti": [2.61, 2.72, 2.93], "Ru": [2.85, 2.94, 3.1, 3.18]}, "next_atom_beyond_those_A": 3.34, "Voronoi_volume_A3": 14.3}, "nearest_atom_to_that_site_now_A": 2.5, "Ni_to_that_A": 4.22, "over_the_lowest_form_eV": {"r²SCAN": 0.83}}], "main_hops": [{"hop": 1, "between_forms": ["one that isn't listed", "one that isn't listed"], "atoms_that_move_A": [["Ru", 2.94]], "Ru_at_the_top": {"height_A": -2.32, "neighbours_A": {"Al": [2.36, 2.37, 2.43, 2.44]}, "next_atom_beyond_those_A": 3.12, "Voronoi_volume_A3": 18.0, "Bader_charge_e": -1.67, "moment_muB": 0.0}, "top_over_the_lowest_form_eV": {"r²SCAN": 2.86}}, {"hop": 2, "between_forms": ["E", "F"], "atoms_that_move_A": [["Ni", 3.1]], "Ni_at_the_top": {"height_A": -2.3, "neighbours_A": {"Al": [2.3, 2.34, 2.36, 2.36]}, "next_atom_beyond_those_A": 3.17, "Voronoi_volume_A3": 17.7, "Bader_charge_e": -1.1, "moment_muB": 0.0}, "top_over_its_two_ends_eV": {"r²SCAN": [2.21, 2.07]}, "top_over_the_lowest_form_eV": {"r²SCAN": 2.89}}, {"hop": 3, "between_forms": ["G", "D"], "atoms_that_move_A": [["Ru", 3.07]], "Ru_at_the_top": {"height_A": -2.24, "neighbours_A": {"Al": [2.39, 2.41, 2.41, 2.42]}, "next_atom_beyond_those_A": 3.13, "Voronoi_volume_A3": 18.5, "Bader_charge_e": -1.56, "moment_muB": 0.0}, "top_over_its_two_ends_eV": {"r²SCAN": [2.11, 2.61]}, "top_over_the_lowest_form_eV": {"r²SCAN": 2.94}}], "lowest_route_along_[001]": {"hops_in_a_repeat": 21, "repeat_A": {"[001]": 2.98, "[1-10]": 8.44}, "highest_hop": 3, "migration_barrier_eV": {"r²SCAN": 2.94, "PBEsol": 3.01, "RPBE": 2.7}}, "lowest_route_along_[1-10]": {"hops_in_a_repeat": 21, "repeat_A": {"[001]": 2.98, "[1-10]": 8.44}, "highest_hop": 3, "migration_barrier_eV": {"r²SCAN": 2.94, "PBEsol": 3.01, "RPBE": 2.7}}}], "result": {"in the perfect crystal": {"migration_barrier_eV": {"r²SCAN": 2.16, "PBEsol": 2.25, "RPBE": 2.01}}, "along [001]": {"migration_barrier_eV": {"r²SCAN": 2.94, "PBEsol": 3.01, "RPBE": 2.7}}, "along [1-10]": {"migration_barrier_eV": {"r²SCAN": 2.94, "PBEsol": 3.01, "RPBE": 2.7}}, "segregation_energy_eV_negative_if_bound": {"r²SCAN": -0.33, "PBEsol": -0.44, "RPBE": -0.33}, "easiest_top_over_the_lowest_state_in_the_perfect_crystal_eV": {"r²SCAN": 2.61, "PBEsol": 2.57, "RPBE": 2.37}, "easiest_direction_less_the_perfect_crystal_eV": {"r²SCAN": 0.78, "PBEsol": 0.76, "RPBE": 0.69}, "agreement": "The methods agree on the sign. In r²SCAN, PBEsol and RPBE the migration barrier is higher along the interface. They span 0.09 eV, or 12% of the largest.", "with_the_segregation_energy_counted": {"about": "That difference plus the segregation energy is the change in the activation energy of the flux that this defect carries, while it's dilute and in equilibrium with the perfect crystal. A strongly bound one soon fills its sites, and then gains less. Another defect may carry more.", "easiest_direction_less_the_perfect_crystal_eV": {"r²SCAN": 0.46, "PBEsol": 0.32, "RPBE": 0.36}, "agreement": "The methods agree on the sign. In r²SCAN, PBEsol and RPBE that flux has a higher activation energy along the interface. They span 0.14 eV, or 30% of the largest."}, "log10_rates": {"about": "The common logarithm of (kT/h) exp(−E/kT), per second, with that migration barrier as E. The prefactor is assumed, and entropies and correlation are left out, so it may be off by a few powers of ten. It's for a defect that is already there.", "at_100_C": {"easiest direction": {"r²SCAN": -26.8, "PBEsol": -27.8, "RPBE": -23.6, "spread": 4.2}, "perfect crystal": {"r²SCAN": -16.3, "PBEsol": -17.5, "RPBE": -14.3, "spread": 3.2}}, "at_400_C": {"easiest direction": {"r²SCAN": -8.9, "PBEsol": -9.4, "RPBE": -7.1, "spread": 2.3}, "perfect crystal": {"r²SCAN": -3.0, "PBEsol": -3.7, "RPBE": -1.9, "spread": 1.8}}}}, "structures": {"of": "Ni in place of Ru, with one Ru vacancy, at the interface, relaxed in r²SCAN", "cell_A": [[-2.9827, 8.4365, 0.0], [-17.8964, -4.2182, 0.0], [0.049, 0.2962, 22.4024]], "interface_at_z_A": 11.2, "symbols": "Al Al Al Al Al Al Al Al Al Al Al Al Al N N N N N N N N N N N N N N N N N N N N N Ti Ti Ti Ti Ti Ti Ti Ti Ti Ti Ti Ti Ti Ti Ti Ti Ti Ti Ti Ti Ti Ru Ru Ru Ru Ru Ru Ru Ru Ru Ru Ru Ru Ru Al Al Al Al Al Al Al Al Al Al Al Al Al Al Al Al Al Al Al Al Al Al Al Al Al Al Al Al Al Al Al Al Al Al Al Al Al Al Al Al Al Al Al Al Al Al Al Al Al Al Al Al Al Al Al Al Al Al Al Al Al Al Al Al Al Ti Ti Ti Ti Ti Ti Ti Ti Ti Ti Ti Ti Ti Ti Ti Ti Ti Ti Ti Ti Ti N N N N N N N N N N N N N N N N N N N N N Ti Ti Ti Ti Ti Ti Ti Ti Ti Ti Ti Ti Ti Ti Ti Ti Ti Ti Ti Ti Ti N N N N N N N N N N N N N N N N N N N N N Ti Ti Ti Ti Ti Ti Ti Ti Ti Ti Ti Ti Ti Ti Ti Ti Ti Ti Ti Ti Ti Ru Ru Ru Ru Ru Ru Ru Ru Ru Ru Ru Ru Ru Ru Ru Ru Ru Ru Ru Ru Ru Ru Ru Ru Ru Ru Ru Ru Ru Ru Ru Ru Ru Ru Ru Ru Ru Ru Ru Ru Ru Ru Ru Ru Ru Ru Ru Ru Ru Ru Ru Ru Ru Ru Ru Ru Ru Ru Ru Ru Ru Ru Ru Ni", "lowest_form_A": [[4.03, -1.59, 21.94], [6.95, -5.81, 21.9], [7.13, -1.67, 21.92], [10.02, -5.96, 21.93], [10.15, -1.69, 21.92], [10.09, 2.45, 22.09], [13.08, -1.67, 21.99], [12.99, 2.6, 22.22], [15.88, -1.57, 22.02], [15.89, 2.76, 22.1], [18.79, -1.5, 21.97], [0.96, -1.46, 21.97], [3.88, -5.7, 21.92], [9.23, -0.11, 18.36], [12.22, -0.7, 18.42], [15.25, -1.31, 18.45], [4.32, -1.76, 18.39], [7.28, -2.34, 18.38], [10.26, -2.91, 18.4], [13.26, -3.51, 18.44], [16.29, -4.15, 18.46], [17.26, 0.86, 18.39], [2.36, -3.97, 18.36], [5.34, -4.56, 18.34], [8.31, -5.13, 18.35], [11.27, -5.74, 18.42], [11.25, 2.1, 18.47], [14.26, 1.48, 18.45], [18.28, -1.94, 18.45], [3.39, -6.77, 18.4], [6.34, -7.37, 18.36], [6.27, 0.48, 18.34], [16.31, 3.66, 18.43], [1.38, -1.17, 18.41], [7.88, 1.0, 19.54], [10.84, 0.4, 19.61], [13.87, -0.18, 19.61], [3.0, -0.6, 19.55], [5.92, -1.18, 19.51], [8.88, -1.78, 19.5], [11.91, -2.39, 19.59], [14.98, -3.02, 19.61], [15.96, 1.95, 19.55], [18.94, 1.32, 19.56], [4.02, -3.47, 19.6], [6.99, -4.0, 19.59], [9.95, -4.54, 19.56], [12.9, -5.14, 19.56], [12.93, 2.61, 19.59], [16.93, -0.79, 19.58], [20.0, -1.41, 19.52], [5.09, -6.22, 19.53], [7.98, -6.8, 19.52], [18.03, -3.61, 19.62], [17.98, 4.23, 19.57], [2.46, -3.58, 21.7], [2.43, 0.59, 21.65], [5.5, -3.69, 21.69], [5.54, 0.42, 21.64], [8.54, -3.8, 21.67], [8.69, 0.41, 21.73], [11.52, -3.85, 21.67], [11.71, 0.44, 21.82], [14.39, -3.86, 21.79], [14.58, 0.6, 21.77], [17.24, -3.67, 21.85], [17.43, 0.62, 21.72], [20.23, -3.58, 21.75], [3.96, 0.22, 1.5], [6.97, -4.03, 1.51], [6.99, 0.16, 1.52], [9.96, -4.07, 1.52], [9.99, 0.14, 1.61], [12.92, -4.05, 1.6], [12.97, 0.18, 1.67], [15.86, -4.0, 1.68], [15.91, 0.23, 1.62], [18.83, -3.95, 1.63], [18.85, 0.27, 1.54], [3.93, -8.17, 1.54], [3.95, -3.97, 1.51], [6.95, -6.12, 3.65], [6.95, -1.92, 3.67], [9.94, -6.14, 3.68], [9.96, -1.92, 3.71], [9.92, 2.3, 3.79], [12.92, -1.91, 3.77], [12.92, 2.31, 3.84], [15.9, -1.9, 3.78], [15.91, 2.33, 3.81], [18.87, -1.89, 3.74], [0.99, -1.88, 3.73], [3.96, -6.11, 3.69], [3.97, -1.9, 3.67], [6.96, -4.02, 5.73], [6.94, 0.2, 5.77], [9.93, -4.01, 5.76], [9.92, 0.22, 5.82], [12.92, -4.0, 5.82], [12.9, 0.21, 5.86], [15.9, -4.01, 5.88], [15.91, 0.2, 5.86], [18.89, -4.02, 5.84], [18.89, 0.19, 5.79], [1.01, 0.2, 5.78], [3.94, -4.02, 5.7], [3.97, 0.19, 5.75], [6.9, -1.85, 7.84], [9.94, -6.11, 7.91], [9.88, -1.84, 7.9], [9.9, 2.35, 8.0], [12.88, -1.85, 8.01], [12.9, 2.34, 8.02], [15.91, -1.91, 8.02], [15.92, 2.28, 8.01], [18.93, -1.96, 7.98], [1.02, -1.96, 7.97], [4.01, -6.18, 7.89], [3.96, -1.91, 7.89], [6.98, -6.15, 7.81], [6.85, 0.28, 9.93], [9.78, -3.87, 9.74], [9.78, 0.3, 10.0], [12.86, -3.87, 9.99], [12.78, 0.26, 10.0], [15.95, -4.02, 10.02], [15.88, 0.19, 9.98], [19.03, -4.12, 10.0], [18.97, 0.08, 9.95], [1.13, 0.12, 9.95], [4.05, -4.13, 9.8], [4.02, 0.17, 9.89], [6.99, -3.98, 9.55], [12.93, 2.62, 12.33], [15.9, 2.08, 12.32], [18.88, 1.52, 12.35], [8.02, 1.02, 12.32], [11.04, 0.41, 12.42], [14.0, -0.19, 12.41], [16.93, -0.79, 12.36], [19.83, -1.4, 12.34], [2.98, -0.59, 12.34], [6.04, -1.19, 12.28], [9.08, -1.78, 12.3], [12.04, -2.38, 12.37], [14.92, -3.02, 12.39], [17.82, -3.6, 12.38], [17.82, 4.25, 12.4], [3.96, -3.34, 12.36], [6.99, -3.99, 12.27], [10.02, -4.66, 12.33], [12.96, -5.28, 12.36], [4.88, -6.21, 12.27], [7.95, -6.8, 12.27], [12.64, 0.96, 13.54], [15.6, 0.38, 13.53], [18.54, -0.21, 13.51], [7.7, -0.67, 13.48], [10.69, -1.26, 13.54], [13.65, -1.85, 13.58], [16.57, -2.45, 13.55], [19.51, -3.05, 13.51], [2.67, -2.24, 13.52], [5.67, -2.86, 13.44], [8.66, -3.47, 13.42], [11.64, -4.07, 13.49], [14.6, -4.68, 13.57], [14.58, 3.18, 13.57], [17.56, 2.59, 13.56], [3.62, -5.04, 13.47], [6.62, -5.67, 13.42], [9.64, -6.29, 13.46], [9.66, 1.53, 13.51], [1.64, 0.56, 13.45], [4.67, -0.06, 13.44], [11.3, 2.08, 14.73], [14.26, 1.49, 14.73], [17.24, 0.92, 14.72], [6.31, 0.48, 14.66], [9.31, -0.12, 14.72], [12.31, -0.72, 14.76], [15.28, -1.32, 14.76], [18.24, -1.92, 14.72], [1.36, -1.1, 14.71], [4.35, -1.73, 14.67], [7.33, -2.36, 14.64], [10.31, -2.94, 14.68], [13.26, -3.54, 14.74], [16.24, -4.13, 14.77], [16.25, 3.71, 14.75], [2.32, -3.92, 14.7], [5.31, -4.54, 14.65], [8.3, -5.14, 14.65], [11.3, -5.76, 14.69], [3.32, -6.74, 14.68], [6.3, -7.35, 14.63], [10.95, 0.42, 15.98], [13.94, -0.18, 16.0], [16.92, -0.79, 15.98], [5.99, -1.2, 15.9], [8.96, -1.8, 15.93], [11.95, -2.4, 15.98], [14.93, -2.99, 16.01], [17.91, -3.59, 15.99], [18.91, 1.42, 15.96], [4.0, -3.41, 15.92], [6.98, -4.01, 15.9], [9.96, -4.61, 15.92], [12.94, -5.21, 15.98], [12.94, 2.63, 16.01], [15.92, 2.03, 15.99], [19.91, -1.4, 15.95], [5.0, -6.22, 15.91], [7.97, -6.82, 15.9], [7.97, 1.02, 15.93], [17.92, 4.23, 15.96], [3.01, -0.59, 15.92], [9.61, 1.56, 17.22], [12.58, 0.98, 17.26], [15.58, 0.35, 17.24], [4.65, -0.06, 17.15], [7.61, -0.66, 17.14], [10.61, -1.26, 17.19], [13.61, -1.86, 17.24], [16.61, -2.46, 17.27], [17.61, 2.54, 17.21], [2.68, -2.3, 17.2], [5.66, -2.87, 17.18], [8.62, -3.46, 17.18], [11.6, -4.05, 17.21], [14.6, -4.67, 17.24], [14.62, 3.16, 17.25], [18.57, -0.28, 17.21], [3.68, -5.09, 17.16], [6.67, -5.68, 17.14], [9.64, -6.28, 17.17], [19.59, -3.08, 17.23], [1.69, 0.54, 17.19], [2.45, -1.86, 1.56], [5.43, -6.1, 1.54], [5.48, -1.91, 1.55], [8.45, -6.16, 1.53], [8.49, -1.95, 1.56], [11.45, -6.18, 1.61], [11.46, -1.94, 1.6], [11.44, 2.27, 1.74], [14.41, -1.91, 1.65], [14.42, 2.35, 1.74], [17.37, -1.86, 1.63], [17.37, 2.38, 1.64], [2.44, -6.06, 1.59], [2.48, 0.22, 3.64], [5.46, -4.01, 3.63], [5.46, 0.19, 3.64], [8.46, -4.03, 3.65], [8.44, 0.18, 3.68], [11.43, -4.03, 3.68], [11.44, 0.19, 3.74], [14.4, -4.02, 3.75], [14.42, 0.21, 3.76], [17.38, -4.0, 3.76], [17.39, 0.23, 3.71], [20.37, -3.99, 3.7], [2.46, -4.0, 3.64], [5.48, -6.09, 5.8], [5.46, -1.95, 5.81], [8.45, -6.12, 5.78], [8.43, -1.91, 5.8], [11.4, -6.1, 5.85], [11.4, -1.9, 5.86], [11.41, 2.33, 5.9], [14.41, -1.89, 5.9], [14.41, 2.32, 5.91], [17.39, -1.91, 5.88], [17.41, 2.31, 5.87], [2.49, -6.14, 5.82], [2.48, -1.92, 5.81], [5.45, 0.22, 7.88], [8.41, 0.22, 7.92], [11.39, -3.96, 7.9], [11.38, 0.25, 7.96], [14.39, -3.98, 8.0], [14.39, 0.22, 7.98], [17.42, -4.03, 7.99], [17.42, 0.17, 7.96], [20.42, -4.07, 7.93], [2.53, -4.07, 7.88], [2.49, 0.18, 7.89], [5.4, -2.02, 10.08], [8.46, -5.97, 10.07], [8.23, -1.86, 10.08], [11.35, -5.98, 10.23], [11.2, -1.84, 10.17], [11.37, 2.4, 10.25], [14.37, -1.82, 10.27], [14.42, 2.29, 10.23], [17.5, -1.98, 10.27], [17.46, 2.18, 10.22], [2.69, -6.24, 10.16], [2.51, -2.0, 10.2], [5.66, -6.11, 10.01], [5.41, -4.05, 7.76]], "top_of_the_easiest_route_A": [[4.03, -1.59, 21.94], [6.95, -5.81, 21.9], [7.13, -1.67, 21.92], [10.02, -5.96, 21.93], [10.15, -1.69, 21.92], [10.09, 2.45, 22.09], [13.08, -1.67, 21.99], [12.99, 2.6, 22.22], [15.88, -1.57, 22.02], [15.89, 2.76, 22.1], [18.79, -1.5, 21.97], [0.96, -1.46, 21.97], [3.88, -5.7, 21.92], [9.23, -0.11, 18.36], [12.22, -0.7, 18.42], [15.25, -1.31, 18.45], [4.32, -1.76, 18.39], [7.28, -2.34, 18.38], [10.26, -2.91, 18.4], [13.26, -3.51, 18.44], [16.29, -4.15, 18.46], [17.26, 0.86, 18.39], [2.36, -3.97, 18.36], [5.34, -4.56, 18.34], [8.31, -5.13, 18.35], [11.27, -5.74, 18.42], [11.25, 2.1, 18.47], [14.26, 1.48, 18.45], [18.28, -1.94, 18.45], [3.39, -6.77, 18.4], [6.34, -7.37, 18.36], [6.27, 0.48, 18.34], [16.31, 3.66, 18.43], [1.38, -1.17, 18.41], [7.88, 1.0, 19.54], [10.84, 0.4, 19.61], [13.87, -0.18, 19.61], [3.0, -0.6, 19.55], [5.92, -1.18, 19.51], [8.88, -1.78, 19.5], [11.91, -2.39, 19.59], [14.98, -3.02, 19.61], [15.96, 1.95, 19.55], [18.94, 1.32, 19.56], [4.02, -3.47, 19.6], [6.99, -4.0, 19.59], [9.95, -4.54, 19.56], [12.9, -5.14, 19.56], [12.93, 2.61, 19.59], [16.93, -0.79, 19.58], [20.0, -1.41, 19.52], [5.09, -6.22, 19.53], [7.98, -6.8, 19.52], [18.03, -3.61, 19.62], [17.98, 4.23, 19.57], [2.46, -3.58, 21.7], [2.43, 0.59, 21.65], [5.5, -3.69, 21.69], [5.54, 0.42, 21.64], [8.54, -3.8, 21.67], [8.69, 0.41, 21.73], [11.52, -3.85, 21.67], [11.71, 0.44, 21.82], [14.39, -3.86, 21.79], [14.58, 0.6, 21.77], [17.24, -3.67, 21.85], [17.43, 0.62, 21.72], [20.23, -3.58, 21.75], [3.96, 0.21, 1.49], [6.98, -4.04, 1.49], [7.0, 0.16, 1.5], [9.98, -4.07, 1.51], [10.01, 0.15, 1.59], [12.94, -4.04, 1.6], [12.98, 0.19, 1.66], [15.88, -4.0, 1.68], [15.92, 0.24, 1.63], [18.84, -3.95, 1.64], [18.86, 0.27, 1.56], [3.93, -8.17, 1.55], [3.94, -3.98, 1.52], [6.96, -6.13, 3.65], [7.0, -1.92, 3.62], [9.96, -6.14, 3.68], [9.97, -1.92, 3.7], [9.94, 2.31, 3.77], [12.94, -1.91, 3.76], [12.94, 2.33, 3.84], [15.92, -1.88, 3.8], [15.9, 2.35, 3.78], [18.88, -1.88, 3.77], [1.0, -1.88, 3.72], [3.98, -6.11, 3.69], [3.96, -1.9, 3.65], [6.96, -4.04, 5.69], [6.98, 0.21, 5.73], [9.96, -4.0, 5.73], [9.94, 0.22, 5.8], [12.93, -3.99, 5.82], [12.93, 0.23, 5.86], [15.93, -3.98, 5.88], [15.91, 0.21, 5.85], [18.89, -3.98, 5.86], [18.91, 0.23, 5.83], [1.0, 0.2, 5.79], [4.0, -4.0, 5.7], [4.0, 0.2, 5.71], [6.93, -1.9, 7.82], [9.98, -6.08, 7.89], [9.89, -1.86, 7.9], [9.92, 2.35, 7.99], [12.91, -1.86, 8.01], [12.93, 2.33, 8.01], [15.92, -1.91, 8.02], [15.93, 2.32, 7.98], [18.94, -1.9, 8.01], [0.89, -1.85, 7.83], [4.07, -6.22, 7.93], [4.16, -1.83, 7.74], [7.01, -6.15, 7.82], [6.89, 0.24, 9.91], [9.86, -3.87, 9.81], [9.78, 0.26, 9.98], [12.9, -3.88, 9.98], [12.82, 0.25, 9.98], [15.9, -4.08, 10.01], [15.88, 0.18, 9.99], [19.08, -4.18, 10.03], [18.72, -0.1, 10.12], [1.14, 0.02, 9.94], [4.34, -4.42, 10.02], [4.16, 0.08, 9.87], [6.99, -4.07, 9.69], [12.92, 2.61, 12.34], [15.89, 2.08, 12.32], [18.84, 1.5, 12.37], [8.0, 1.01, 12.32], [11.03, 0.4, 12.41], [14.0, -0.2, 12.4], [16.91, -0.79, 12.38], [19.84, -1.39, 12.39], [2.97, -0.55, 12.32], [6.02, -1.2, 12.28], [9.06, -1.78, 12.3], [12.04, -2.39, 12.37], [14.92, -3.03, 12.4], [17.82, -3.6, 12.38], [17.83, 4.26, 12.4], [3.97, -3.34, 12.37], [6.96, -3.99, 12.32], [9.99, -4.67, 12.36], [12.95, -5.29, 12.35], [4.88, -6.2, 12.31], [7.91, -6.8, 12.29], [12.64, 0.95, 13.53], [15.59, 0.38, 13.53], [18.53, -0.21, 13.53], [7.68, -0.68, 13.48], [10.68, -1.27, 13.54], [13.64, -1.86, 13.57], [16.57, -2.45, 13.56], [19.51, -3.05, 13.52], [2.65, -2.23, 13.45], [5.65, -2.86, 13.46], [8.65, -3.48, 13.44], [11.63, -4.09, 13.49], [14.59, -4.69, 13.56], [14.58, 3.17, 13.57], [17.56, 2.58, 13.54], [3.61, -5.03, 13.51], [6.6, -5.66, 13.46], [9.63, -6.3, 13.47], [9.65, 1.52, 13.51], [1.63, 0.56, 13.47], [4.64, -0.06, 13.44], [11.3, 2.07, 14.73], [14.26, 1.48, 14.73], [17.23, 0.91, 14.72], [6.3, 0.48, 14.66], [9.3, -0.13, 14.72], [12.3, -0.72, 14.76], [15.26, -1.33, 14.77], [18.23, -1.92, 14.73], [1.36, -1.11, 14.69], [4.31, -1.73, 14.66], [7.33, -2.35, 14.65], [10.31, -2.94, 14.69], [13.26, -3.55, 14.74], [16.24, -4.14, 14.77], [16.25, 3.71, 14.75], [2.3, -3.9, 14.7], [5.3, -4.53, 14.68], [8.3, -5.15, 14.67], [11.3, -5.76, 14.7], [3.32, -6.74, 14.7], [6.29, -7.35, 14.65], [10.95, 0.42, 15.98], [13.93, -0.18, 16.0], [16.91, -0.79, 15.99], [5.98, -1.2, 15.91], [8.96, -1.81, 15.93], [11.95, -2.4, 15.98], [14.93, -3.0, 16.01], [17.91, -3.6, 15.99], [18.9, 1.42, 15.96], [3.99, -3.4, 15.93], [6.97, -4.01, 15.91], [9.95, -4.61, 15.93], [12.94, -5.21, 15.98], [12.94, 2.63, 16.0], [15.92, 2.03, 15.99], [19.9, -1.39, 15.96], [4.99, -6.22, 15.93], [7.97, -6.82, 15.91], [7.96, 1.01, 15.93], [17.91, 4.23, 15.96], [3.0, -0.59, 15.93], [9.61, 1.56, 17.22], [12.58, 0.97, 17.26], [15.57, 0.35, 17.24], [4.65, -0.06, 17.15], [7.61, -0.66, 17.15], [10.6, -1.26, 17.19], [13.6, -1.86, 17.24], [16.61, -2.47, 17.27], [17.61, 2.54, 17.21], [2.68, -2.3, 17.2], [5.66, -2.87, 17.18], [8.62, -3.46, 17.18], [11.6, -4.06, 17.21], [14.59, -4.67, 17.24], [14.61, 3.16, 17.25], [18.57, -0.28, 17.21], [3.67, -5.09, 17.17], [6.66, -5.68, 17.15], [9.64, -6.28, 17.17], [19.59, -3.08, 17.23], [1.68, 0.54, 17.19], [2.46, -1.86, 1.56], [5.44, -6.1, 1.54], [5.49, -1.92, 1.54], [8.46, -6.16, 1.52], [8.51, -1.95, 1.54], [11.46, -6.18, 1.6], [11.47, -1.94, 1.6], [11.45, 2.28, 1.73], [14.43, -1.9, 1.65], [14.42, 2.36, 1.73], [17.38, -1.86, 1.64], [17.38, 2.39, 1.64], [2.44, -6.06, 1.59], [2.48, 0.21, 3.64], [5.48, -4.01, 3.6], [5.48, 0.19, 3.61], [8.47, -4.03, 3.61], [8.48, 0.19, 3.65], [11.45, -4.03, 3.67], [11.46, 0.2, 3.73], [14.42, -4.01, 3.75], [14.43, 0.22, 3.75], [17.39, -3.97, 3.77], [17.4, 0.24, 3.73], [20.38, -3.97, 3.72], [2.47, -4.0, 3.68], [5.47, -6.14, 5.78], [5.51, -1.91, 5.7], [8.48, -6.12, 5.76], [8.46, -1.9, 5.76], [11.44, -6.11, 5.82], [11.44, -1.88, 5.84], [11.43, 2.34, 5.89], [14.42, -1.88, 5.9], [14.43, 2.33, 5.9], [17.43, -1.83, 5.95], [17.38, 2.29, 5.84], [2.51, -6.09, 5.88], [2.5, -1.92, 5.83], [5.41, -4.06, 7.83], [5.52, 0.24, 7.84], [8.44, -3.99, 7.78], [8.44, 0.23, 7.9], [11.43, -3.95, 7.9], [11.41, 0.24, 7.96], [14.4, -3.99, 7.97], [14.45, 0.22, 7.98], [17.43, -4.01, 8.02], [20.41, -4.01, 7.95], [2.56, -3.16, 8.96], [2.54, 0.1, 7.88], [5.28, -2.1, 10.1], [8.57, -6.02, 10.11], [8.18, -1.89, 10.1], [11.42, -6.0, 10.24], [11.23, -1.82, 10.18], [11.39, 2.36, 10.24], [14.41, -1.83, 10.26], [14.46, 2.28, 10.22], [17.44, -2.12, 10.27], [17.54, 2.11, 10.13], [2.67, -6.24, 10.19], [5.76, -6.37, 10.09], [17.43, 0.22, 7.98]]}, "run_times": ["search for forms and paths on the learned potential PET-MAD (302 atoms): 12,385 s on 16 vCPUs (AMD EPYC).", "r²SCAN relaxations of forms, paths and saddles in the DFT code, 33 runs (302 atoms): 33 to 259 s each on one H100.", "force constants on the learned potential PET-MAD, from which DFT's optimiser starts, 28 runs (302 atoms): 82 to 425 s each on 8 vCPUs (AMD EPYC, Intel Xeon).", "search for forms and paths on the learned potential PET-MAD, 12 runs (127 to 302 atoms): 2 to 387 s each on 8 vCPUs (AMD EPYC, Intel Xeon).", "r²SCAN single point, with a search for lower electronic states, in the DFT code, 17 runs (127 to 302 atoms): 27 to 85 s each on one H100.", "PBEsol stresses of the perfect crystal, for its lattice, in the DFT code (2 atoms): 5 s on 16 vCPUs (AMD EPYC).", "PBEsol single point, with a search for lower electronic states, in the DFT code, 8 runs (127 to 302 atoms): 23 to 54 s each on one H100.", "RPBE stresses of the perfect crystal, for its lattice, in the DFT code (2 atoms): 5 s on 16 vCPUs (AMD EPYC).", "RPBE single point, with a search for lower electronic states, in the DFT code, 8 runs (127 to 302 atoms): 22 to 47 s each on one H100.", "r²SCAN single point, with a search for lower electronic states, in the DFT code (303 atoms): 91 s on one H200.", "PBEsol single point, with a search for lower electronic states, in the DFT code, 2 runs (128 to 303 atoms): 22 to 64 s each on one H200.", "RPBE single point, with a search for lower electronic states, in the DFT code, 2 runs (128 to 303 atoms): 21 to 47 s each on one H200.", "r²SCAN relaxations of forms, paths and saddles in the DFT code, 8 runs (127 atoms): 395 to 1,308 s each on 8 vCPUs (AMD EPYC 9755).", "r²SCAN single point, with a search for lower electronic states, in the DFT code (128 atoms): 307 s on 16 vCPUs (AMD EPYC)."]}